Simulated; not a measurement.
{"series": "SiH3I* → SiH3* + I* on C54-TiSi₂(111)", "what_changes": "the layer that covers the face", "about": "These values are gathered from the members' own records, and the series may have further members that aren't given here. A pair of members is compared in the methods that have both. The methods disagree on it if two put it in opposite orders, each by more than any stated margin, and it's otherwise too close to tell if one is within that margin. Signs are counted likewise. A percentage is null where the mean size is within the margin. Agreement between methods doesn't show that they're right.", "quantities": [{"quantity": "the top above the free molecule, in eV", "methods_and_checks": ["Plane-wave PAW DFT. rev-vdW-DF2 made the structures and vibrations, from starts that learned potentials proposed, and r²SCAN+rVV10, optB88-vdW and RPBE are single points on those structures. optB88-vdW is close kin to rev-vdW-DF2, so their agreement shows little. RPBE has no dispersion, so it binds large fragments too weakly, to the slab and to each other. A star marks what is adsorbed. Energies are electronic, with no zero-point energy unless they say so. PET-MAD ran with D3 dispersion. A covered cell keeps its whole layer, and no barrier to getting through that is counted. Against 15 barriers of small molecules on Ru, Rh, Ir and NiAl, derived from measurements (three are those of functionals that match molecular beams, one of them RPBE), the mean absolute error was 0.41 eV (46% of the mean size) in rev-vdW-DF2, 0.50 (55%) in r²SCAN+rVV10, 0.35 (39%) in optB88-vdW and 0.16 (18%) in RPBE. On average rev-vdW-DF2 put the 7 from the gas 0.56 eV (77%) too low, the 5 splittings on the surface 0.29 eV (31%) too low and the 3 recombinations 0.28 eV (22%) too high. In rev-vdW-DF2, 29 differences between them of over 0.2 eV (0.87 on average) were 58% off, and 86% had the right sign. So rev-vdW-DF2 missed our pass mark (0.2 eV and 25%, with differences under 50% off and 85% right in sign). RPBE met it. Trends between faces are barely tested. No measured case had a halogen, a precursor or a large ligand, or was on Mo or a silicide. That check is of clean faces. Among spectators only two values were checked, water's binding among O on Ru and CO's barrier to burning among O on Rh (with 0.44 of a layer, against the measured 0.5), and the mean absolute error was 0.18 eV (20% of the mean size) in rev-vdW-DF2, 0.33 (37%) in r²SCAN+rVV10, 0.18 (21%) in optB88-vdW and 0.27 (30%) in RPBE. These are too few for a pass."], "members": [{"member": "none", "r²SCAN+rVV10": -0.04, "optB88-vdW": -0.11, "RPBE": 0.58}, {"member": "Si*, 21 in the cell, or 15.4 a nm²", "note": "Its own record lists doubts.", "r²SCAN+rVV10": -0.08, "optB88-vdW": -0.09, "RPBE": 0.63}]}]}